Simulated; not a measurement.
{"series": "Added H atoms in amorphous Ga–Sn–Zn oxide (Ga:Sn:Zn = 1:2:4)", "what_changes": "the site", "about": "These values are gathered from the members' own records, and the series may have further members that aren't given here. A pair of members is compared in the methods that have both. The methods disagree on it if two put it in opposite orders, each by more than any stated margin, and it's otherwise too close to tell if one is within that margin. Signs are counted likewise. A percentage is null where the mean size is within the margin. Agreement between methods doesn't show that they're right.", "quantities": [{"quantity": "the level (+1/−1) from the conduction edge, in eV", "methods_and_checks": ["Plane-wave PAW DFT, in periodic amorphous cells of 52 to 72 metal atoms that a learned potential quenched and r²SCAN relaxed. r²SCAN found the structures, and the hybrids are single points there. DD-PBE0 has 1/ε∞ of exact exchange, and HISS is a double range-separated hybrid. \"HSE06, relaxed\" is no single point, but has each structure converged again in HSE06. At each charge DFT relaxed starting structures about the site, and for a full shell that stayed there a learned potential proposed more. The lowest form at the site was taken, which needn't be the lowest in the cell. Where hops were searched, it then settled, step by step, into any lower minimum that it reaches with its electrons kept, either over less than 0.2 eV or, if that minimum is no hop away, by a way no higher than its lowest hop. Values are for the settled form unless they say otherwise. H was searched throughout one sphere, of radius 3.5 Å about an O, so its forms lie at different places. At +1 it's a hydroxyl. At −1 it was searched as H⁻ on metal, and separately as a hydroxyl beside two electrons that metals trap within 4.2 Å of the H, and a level takes the lower of those in each method unless it says otherwise. That second search mostly began by drawing two metals together as the O between them made way, or by making room for a lone pair on any Sn, Sb or Ge. It had no learned potential, hops or settling, so how fast its form arises is unknown, and charge 0 wasn't started from it. A formation energy has the Fermi level at the conduction edge, counts O from ½O₂ and H from ½H₂ at rest, and has Kumagai and Oba's correction for a charge's images. A level (q/q′) is the Fermi level at which those charges tie. Levels are counted from the same method's conduction edge in the perfect cell, with its atoms at rest, so a negative one is in the gap and a positive one in the band. A site that has no such form, as one that traps nothing, has no value. A random sample of defects was repeated, across some tens of amorphous oxides of In or Sn with various other cations. From each method's conduction edge, 136 levels lay on average 0.53 eV higher in r²SCAN than in the RPA with G₀W₀'s edge, and 0.38 higher in HSE06 (20 and 14% of G₀W₀'s gap). DD-PBE0's and HISS's differed from the RPA's by 2 and 4% of it (root mean squares), though their gaps are 19 and 23% wider. None of those was a one-electron level, or that of a hydroxyl's own search. Shallow forms may ionise in a larger cell. Nothing that this method gives for defects in this film has been checked against measurements. Against six measured amorphous oxides with Sn or Mg, HSE06's gaps were on average 31% too narrow, and HISS's and DD-PBE0's 12 and 15% off (root mean squares). What follows is of the same method in oxides of In, Ga and Zn alone. We found no measured thermodynamic level or formation energy of this defect in an amorphous film, so those and their trends with composition are unchecked. r²SCAN and HSE06 make H a shallow donor in crystalline ZnO, In₂O₃ and β-Ga₂O₃, as H or muonium is observed to be, while DD-PBE0 and HISS put its (+1/−1) level 0.3 eV under β-Ga₂O₃'s conduction edge. In dense amorphous InGaZnO₄ each method makes the lowest H⁺ stabler than the lowest H⁻ up to the conduction edge, in all eight cells, and in HSE06 no neutral atom was stable at any of 58 sites, as measured carriers and muons imply. A hydroxyl beside two trapped electrons, which was searched after that check, is stabler than the cell's lowest H⁺ at the edge in one of them in DD-PBE0 and HISS, and in none in r²SCAN or HSE06. With no bar set, H⁻'s filled level there (at the 50 or so sites where it stood out from the valence band) was on average 27% shallower in HSE06 than a measured state that grows with H but may be OH's, and 3 to 6% deeper in HISS and DD-PBE0. Five of hydrogen's harmonic wavenumbers in crystalline ZnO and In₂O₃ were 5.3% from measured ones in r²SCAN (root mean square, with the stretches' anharmonicity taken out), which just misses our bar of 5%. HSE06's gap of amorphous InGaZnO₄ is 21% under measured ones, and DD-PBE0's and HISS's are 8 to 9% over."], "members": [{"member": "cell 1, site 106", "r²SCAN": 0.51, "HSE06": 0.31, "DD-PBE0": -0.07, "HISS": 0.03, "HSE06, relaxed": 0.27}, {"member": "cell 1, site 114", "r²SCAN": 0.52, "HSE06": 0.3, "DD-PBE0": -0.1, "HISS": -0.05, "HSE06, relaxed": 0.26}, {"member": "cell 2, site 145", "r²SCAN": 0.75, "HSE06": 0.5, "DD-PBE0": 0.1, "HISS": 0.16, "HSE06, relaxed": 0.45}, {"member": "cell 2, site 89", "r²SCAN": 0.45, "HSE06": 0.22, "DD-PBE0": -0.18, "HISS": -0.11, "HSE06, relaxed": 0.17}, {"member": "cell 3, site 75", "r²SCAN": 0.4, "HSE06": 0.15, "DD-PBE0": -0.25, "HISS": -0.24, "HSE06, relaxed": 0.11}, {"member": "cell 3, site 83", "note": "Its trapped form is shallow in r²SCAN.", "r²SCAN": 0.72, "HSE06": 0.54, "DD-PBE0": 0.16, "HISS": 0.24}, {"member": "cell 4, site 113", "r²SCAN": 0.59, "HSE06": 0.37, "DD-PBE0": 0.0, "HISS": 0.11, "HSE06, relaxed": 0.33}, {"member": "cell 4, site 130", "r²SCAN": 0.6, "HSE06": 0.46, "DD-PBE0": 0.06, "HISS": 0.19, "HSE06, relaxed": 0.41}, {"member": "cell 5, site 118", "r²SCAN": 0.13, "HSE06": -0.1, "DD-PBE0": -0.5, "HISS": -0.45, "HSE06, relaxed": -0.15}, {"member": "cell 5, site 131", "r²SCAN": 0.61, "HSE06": 0.38, "DD-PBE0": -0.01, "HISS": 0.09, "HSE06, relaxed": 0.33}, {"member": "cell 6, site 151", "r²SCAN": 0.63, "HSE06": 0.45, "DD-PBE0": 0.05, "HISS": 0.05, "HSE06, relaxed": 0.4}, {"member": "cell 6, site 159", "r²SCAN": 0.73, "HSE06": 0.49, "DD-PBE0": 0.08, "HISS": 0.13, "HSE06, relaxed": 0.44}], "agreement": {"margin": 0.05, "all methods": {"on_each_member's_sign": {"agree": 4, "disagree": 5, "too_close_to_tell": 3}, "on_each_pair's_order": {"agree": 46, "disagree": 2, "too_close_to_tell": 18}}, "HSE06 against r²SCAN": {"on_each_member's_sign": {"agree": 11, "disagree": 1}, "on_each_pair's_order": {"agree": 51, "disagree": 0, "too_close_to_tell": 15}, "mean_difference": -0.214, "mean_absolute_difference_as_percent_of_the_mean_size": 38.7, "mean_absolute_difference_in_changes_between_members_as_percent_of_their_mean_size": 19.5}, "DD-PBE0 against r²SCAN": {"on_each_member's_sign": {"agree": 4, "disagree": 5, "too_close_to_tell": 3}, "on_each_pair's_order": {"agree": 51, "disagree": 0, "too_close_to_tell": 15}, "mean_difference": -0.608, "mean_absolute_difference_as_percent_of_the_mean_size": 109.9, "mean_absolute_difference_in_changes_between_members_as_percent_of_their_mean_size": 22.9}, "HISS against r²SCAN": {"on_each_member's_sign": {"agree": 6, "disagree": 3, "too_close_to_tell": 3}, "on_each_pair's_order": {"agree": 48, "disagree": 1, "too_close_to_tell": 17}, "mean_difference": -0.541, "mean_absolute_difference_as_percent_of_the_mean_size": 97.7, "mean_absolute_difference_in_changes_between_members_as_percent_of_their_mean_size": 40.4}, "HSE06, relaxed against r²SCAN": {"on_each_member's_sign": {"agree": 10, "disagree": 1}, "on_each_pair's_order": {"agree": 42, "disagree": 0, "too_close_to_tell": 13}, "mean_difference": -0.264, "mean_absolute_difference_as_percent_of_the_mean_size": 49.0, "mean_absolute_difference_in_changes_between_members_as_percent_of_their_mean_size": 19.1}}}, {"quantity": "the level (+1/−1) from the conduction edge once each charge has made the most downhill of its lowest few hops, if any, in eV", "methods_and_checks": ["Plane-wave PAW DFT, in periodic amorphous cells of 52 to 72 metal atoms that a learned potential quenched and r²SCAN relaxed. r²SCAN found the structures, and the hybrids are single points there. DD-PBE0 has 1/ε∞ of exact exchange, and HISS is a double range-separated hybrid. \"HSE06, relaxed\" is no single point, but has each structure converged again in HSE06. At each charge DFT relaxed starting structures about the site, and for a full shell that stayed there a learned potential proposed more. The lowest form at the site was taken, which needn't be the lowest in the cell. Where hops were searched, it then settled, step by step, into any lower minimum that it reaches with its electrons kept, either over less than 0.2 eV or, if that minimum is no hop away, by a way no higher than its lowest hop. Values are for the settled form unless they say otherwise. H was searched throughout one sphere, of radius 3.5 Å about an O, so its forms lie at different places. At +1 it's a hydroxyl. At −1 it was searched as H⁻ on metal, and separately as a hydroxyl beside two electrons that metals trap within 4.2 Å of the H, and a level takes the lower of those in each method unless it says otherwise. That second search mostly began by drawing two metals together as the O between them made way, or by making room for a lone pair on any Sn, Sb or Ge. It had no learned potential, hops or settling, so how fast its form arises is unknown, and charge 0 wasn't started from it. A formation energy has the Fermi level at the conduction edge, counts O from ½O₂ and H from ½H₂ at rest, and has Kumagai and Oba's correction for a charge's images. A level (q/q′) is the Fermi level at which those charges tie. Levels are counted from the same method's conduction edge in the perfect cell, with its atoms at rest, so a negative one is in the gap and a positive one in the band. A site that has no such form, as one that traps nothing, has no value. A random sample of defects was repeated, across some tens of amorphous oxides of In or Sn with various other cations. From each method's conduction edge, 136 levels lay on average 0.53 eV higher in r²SCAN than in the RPA with G₀W₀'s edge, and 0.38 higher in HSE06 (20 and 14% of G₀W₀'s gap). DD-PBE0's and HISS's differed from the RPA's by 2 and 4% of it (root mean squares), though their gaps are 19 and 23% wider. None of those was a one-electron level, or that of a hydroxyl's own search. Shallow forms may ionise in a larger cell. Nothing that this method gives for defects in this film has been checked against measurements. Against six measured amorphous oxides with Sn or Mg, HSE06's gaps were on average 31% too narrow, and HISS's and DD-PBE0's 12 and 15% off (root mean squares). What follows is of the same method in oxides of In, Ga and Zn alone. We found no measured thermodynamic level or formation energy of this defect in an amorphous film, so those and their trends with composition are unchecked. r²SCAN and HSE06 make H a shallow donor in crystalline ZnO, In₂O₃ and β-Ga₂O₃, as H or muonium is observed to be, while DD-PBE0 and HISS put its (+1/−1) level 0.3 eV under β-Ga₂O₃'s conduction edge. In dense amorphous InGaZnO₄ each method makes the lowest H⁺ stabler than the lowest H⁻ up to the conduction edge, in all eight cells, and in HSE06 no neutral atom was stable at any of 58 sites, as measured carriers and muons imply. A hydroxyl beside two trapped electrons, which was searched after that check, is stabler than the cell's lowest H⁺ at the edge in one of them in DD-PBE0 and HISS, and in none in r²SCAN or HSE06. With no bar set, H⁻'s filled level there (at the 50 or so sites where it stood out from the valence band) was on average 27% shallower in HSE06 than a measured state that grows with H but may be OH's, and 3 to 6% deeper in HISS and DD-PBE0. Five of hydrogen's harmonic wavenumbers in crystalline ZnO and In₂O₃ were 5.3% from measured ones in r²SCAN (root mean square, with the stretches' anharmonicity taken out), which just misses our bar of 5%. HSE06's gap of amorphous InGaZnO₄ is 21% under measured ones, and DD-PBE0's and HISS's are 8 to 9% over."], "members": [{"member": "cell 1, site 106", "r²SCAN": 0.51, "HSE06": 0.31, "DD-PBE0": -0.07, "HISS": 0.03, "HSE06, relaxed": 0.27}, {"member": "cell 1, site 114", "r²SCAN": 0.52, "HSE06": 0.3, "DD-PBE0": -0.1, "HISS": -0.05, "HSE06, relaxed": 0.26}, {"member": "cell 2, site 145", "r²SCAN": 0.75, "HSE06": 0.5, "DD-PBE0": 0.1, "HISS": 0.16, "HSE06, relaxed": 0.45}, {"member": "cell 2, site 89", "r²SCAN": 0.45, "HSE06": 0.22, "DD-PBE0": -0.18, "HISS": -0.12, "HSE06, relaxed": 0.17}, {"member": "cell 3, site 75", "r²SCAN": 0.4, "HSE06": 0.15, "DD-PBE0": -0.25, "HISS": -0.24, "HSE06, relaxed": 0.11}, {"member": "cell 3, site 83", "note": "Its trapped form is shallow in r²SCAN.", "r²SCAN": 0.78, "HSE06": 0.61, "DD-PBE0": 0.23, "HISS": 0.26}, {"member": "cell 4, site 113", "r²SCAN": 0.59, "HSE06": 0.37, "DD-PBE0": 0.0, "HISS": 0.11, "HSE06, relaxed": 0.33}, {"member": "cell 4, site 130", "r²SCAN": 0.6, "HSE06": 0.46, "DD-PBE0": 0.06, "HISS": 0.19, "HSE06, relaxed": 0.41}, {"member": "cell 5, site 118", "r²SCAN": 0.13, "HSE06": -0.1, "DD-PBE0": -0.5, "HISS": -0.45, "HSE06, relaxed": -0.15}, {"member": "cell 5, site 131", "r²SCAN": 0.61, "HSE06": 0.38, "DD-PBE0": -0.01, "HISS": 0.09, "HSE06, relaxed": 0.33}, {"member": "cell 6, site 151", "r²SCAN": 0.63, "HSE06": 0.45, "DD-PBE0": 0.05, "HISS": 0.05, "HSE06, relaxed": 0.4}, {"member": "cell 6, site 159", "r²SCAN": 0.73, "HSE06": 0.49, "DD-PBE0": 0.08, "HISS": 0.13, "HSE06, relaxed": 0.44}], "agreement": {"margin": 0.05, "all methods": {"on_each_member's_sign": {"agree": 4, "disagree": 5, "too_close_to_tell": 3}, "on_each_pair's_order": {"agree": 47, "disagree": 2, "too_close_to_tell": 17}}, "HSE06 against r²SCAN": {"on_each_member's_sign": {"agree": 11, "disagree": 1}, "on_each_pair's_order": {"agree": 51, "disagree": 0, "too_close_to_tell": 15}, "mean_difference": -0.213, "mean_absolute_difference_as_percent_of_the_mean_size": 38.2, "mean_absolute_difference_in_changes_between_members_as_percent_of_their_mean_size": 19.3}, "DD-PBE0 against r²SCAN": {"on_each_member's_sign": {"agree": 4, "disagree": 5, "too_close_to_tell": 3}, "on_each_pair's_order": {"agree": 51, "disagree": 0, "too_close_to_tell": 15}, "mean_difference": -0.608, "mean_absolute_difference_as_percent_of_the_mean_size": 108.8, "mean_absolute_difference_in_changes_between_members_as_percent_of_their_mean_size": 22.6}, "HISS against r²SCAN": {"on_each_member's_sign": {"agree": 6, "disagree": 3, "too_close_to_tell": 3}, "on_each_pair's_order": {"agree": 49, "disagree": 1, "too_close_to_tell": 16}, "mean_difference": -0.545, "mean_absolute_difference_as_percent_of_the_mean_size": 97.6, "mean_absolute_difference_in_changes_between_members_as_percent_of_their_mean_size": 37.0}, "HSE06, relaxed against r²SCAN": {"on_each_member's_sign": {"agree": 10, "disagree": 1}, "on_each_pair's_order": {"agree": 42, "disagree": 0, "too_close_to_tell": 13}, "mean_difference": -0.264, "mean_absolute_difference_as_percent_of_the_mean_size": 49.0, "mean_absolute_difference_in_changes_between_members_as_percent_of_their_mean_size": 19.1}}}, {"quantity": "the formation energy at charge +1, in eV", "methods_and_checks": ["Plane-wave PAW DFT, in periodic amorphous cells of 52 to 72 metal atoms that a learned potential quenched and r²SCAN relaxed. r²SCAN found the structures, and the hybrids are single points there. DD-PBE0 has 1/ε∞ of exact exchange, and HISS is a double range-separated hybrid. \"HSE06, relaxed\" is no single point, but has each structure converged again in HSE06. At each charge DFT relaxed starting structures about the site, and for a full shell that stayed there a learned potential proposed more. The lowest form at the site was taken, which needn't be the lowest in the cell. Where hops were searched, it then settled, step by step, into any lower minimum that it reaches with its electrons kept, either over less than 0.2 eV or, if that minimum is no hop away, by a way no higher than its lowest hop. Values are for the settled form unless they say otherwise. H was searched throughout one sphere, of radius 3.5 Å about an O, so its forms lie at different places. At +1 it's a hydroxyl. At −1 it was searched as H⁻ on metal, and separately as a hydroxyl beside two electrons that metals trap within 4.2 Å of the H, and a level takes the lower of those in each method unless it says otherwise. That second search mostly began by drawing two metals together as the O between them made way, or by making room for a lone pair on any Sn, Sb or Ge. It had no learned potential, hops or settling, so how fast its form arises is unknown, and charge 0 wasn't started from it. A formation energy has the Fermi level at the conduction edge, counts O from ½O₂ and H from ½H₂ at rest, and has Kumagai and Oba's correction for a charge's images. A level (q/q′) is the Fermi level at which those charges tie. Levels are counted from the same method's conduction edge in the perfect cell, with its atoms at rest, so a negative one is in the gap and a positive one in the band. A site that has no such form, as one that traps nothing, has no value. A random sample of defects was repeated, across some tens of amorphous oxides of In or Sn with various other cations. From each method's conduction edge, 136 levels lay on average 0.53 eV higher in r²SCAN than in the RPA with G₀W₀'s edge, and 0.38 higher in HSE06 (20 and 14% of G₀W₀'s gap). DD-PBE0's and HISS's differed from the RPA's by 2 and 4% of it (root mean squares), though their gaps are 19 and 23% wider. None of those was a one-electron level, or that of a hydroxyl's own search. Shallow forms may ionise in a larger cell. Nothing that this method gives for defects in this film has been checked against measurements. Against six measured amorphous oxides with Sn or Mg, HSE06's gaps were on average 31% too narrow, and HISS's and DD-PBE0's 12 and 15% off (root mean squares). What follows is of the same method in oxides of In, Ga and Zn alone. We found no measured thermodynamic level or formation energy of this defect in an amorphous film, so those and their trends with composition are unchecked. r²SCAN and HSE06 make H a shallow donor in crystalline ZnO, In₂O₃ and β-Ga₂O₃, as H or muonium is observed to be, while DD-PBE0 and HISS put its (+1/−1) level 0.3 eV under β-Ga₂O₃'s conduction edge. In dense amorphous InGaZnO₄ each method makes the lowest H⁺ stabler than the lowest H⁻ up to the conduction edge, in all eight cells, and in HSE06 no neutral atom was stable at any of 58 sites, as measured carriers and muons imply. A hydroxyl beside two trapped electrons, which was searched after that check, is stabler than the cell's lowest H⁺ at the edge in one of them in DD-PBE0 and HISS, and in none in r²SCAN or HSE06. With no bar set, H⁻'s filled level there (at the 50 or so sites where it stood out from the valence band) was on average 27% shallower in HSE06 than a measured state that grows with H but may be OH's, and 3 to 6% deeper in HISS and DD-PBE0. Five of hydrogen's harmonic wavenumbers in crystalline ZnO and In₂O₃ were 5.3% from measured ones in r²SCAN (root mean square, with the stretches' anharmonicity taken out), which just misses our bar of 5%. HSE06's gap of amorphous InGaZnO₄ is 21% under measured ones, and DD-PBE0's and HISS's are 8 to 9% over."], "members": [{"member": "cell 1, site 106", "note": "Its own metals are GaZn.", "r²SCAN": -1.09, "HSE06": -0.88, "DD-PBE0": -0.5, "HISS": -0.52, "HSE06, relaxed": -0.84}, {"member": "cell 1, site 114", "note": "Its own metals are Sn2Zn.", "r²SCAN": -0.95, "HSE06": -0.75, "DD-PBE0": -0.36, "HISS": -0.41, "HSE06, relaxed": -0.71}, {"member": "cell 2, site 145", "note": "Its own metals are SnZn.", "r²SCAN": -1.12, "HSE06": -1.0, "DD-PBE0": -0.63, "HISS": -0.78, "HSE06, relaxed": -0.93}, {"member": "cell 2, site 89", "note": "Its own metals are SnZn2.", "r²SCAN": -0.69, "HSE06": -0.51, "DD-PBE0": -0.13, "HISS": -0.19, "HSE06, relaxed": -0.45}, {"member": "cell 3, site 75", "note": "Its own metals are GaSnZn.", "r²SCAN": -0.91, "HSE06": -0.75, "DD-PBE0": -0.37, "HISS": -0.47, "HSE06, relaxed": -0.67}, {"member": "cell 3, site 83", "note": "Its own metals are SnZn.", "r²SCAN": -0.9, "HSE06": -0.78, "DD-PBE0": -0.42, "HISS": -0.7, "HSE06, relaxed": -0.7}, {"member": "cell 4, site 113", "note": "Its own metals are Zn2.", "r²SCAN": -1.29, "HSE06": -1.11, "DD-PBE0": -0.73, "HISS": -0.77, "HSE06, relaxed": -1.07}, {"member": "cell 4, site 130", "note": "Its own metals are SnZn.", "r²SCAN": -0.77, "HSE06": -0.64, "DD-PBE0": -0.25, "HISS": -0.31, "HSE06, relaxed": -0.6}, {"member": "cell 5, site 118", "note": "Its own metals are SnZn2.", "r²SCAN": -0.67, "HSE06": -0.49, "DD-PBE0": -0.1, "HISS": -0.22, "HSE06, relaxed": -0.43}, {"member": "cell 5, site 131", "note": "Its own metals are Zn3.", "r²SCAN": -0.74, "HSE06": -0.55, "DD-PBE0": -0.15, "HISS": -0.21, "HSE06, relaxed": -0.49}, {"member": "cell 6, site 151", "note": "Its own metals are SnZn.", "r²SCAN": -0.92, "HSE06": -0.82, "DD-PBE0": -0.43, "HISS": -0.47, "HSE06, relaxed": -0.76}, {"member": "cell 6, site 159", "note": "Its own metals are SnZn.", "r²SCAN": -1.22, "HSE06": -1.05, "DD-PBE0": -0.67, "HISS": -0.77, "HSE06, relaxed": -0.99}], "agreement": {"margin": 0.05, "all methods": {"on_each_member's_sign": {"agree": 12, "disagree": 0}, "on_each_pair's_order": {"agree": 49, "disagree": 2, "too_close_to_tell": 15}}, "HSE06 against r²SCAN": {"on_each_member's_sign": {"agree": 12, "disagree": 0}, "on_each_pair's_order": {"agree": 55, "disagree": 0, "too_close_to_tell": 11}, "mean_difference": 0.162, "mean_absolute_difference_as_percent_of_the_mean_size": 17.2, "mean_absolute_difference_in_changes_between_members_as_percent_of_their_mean_size": 17.1}, "DD-PBE0 against r²SCAN": {"on_each_member's_sign": {"agree": 12, "disagree": 0}, "on_each_pair's_order": {"agree": 54, "disagree": 0, "too_close_to_tell": 12}, "mean_difference": 0.544, "mean_absolute_difference_as_percent_of_the_mean_size": 57.9, "mean_absolute_difference_in_changes_between_members_as_percent_of_their_mean_size": 19.6}, "HISS against r²SCAN": {"on_each_member's_sign": {"agree": 12, "disagree": 0}, "on_each_pair's_order": {"agree": 49, "disagree": 1, "too_close_to_tell": 16}, "mean_difference": 0.454, "mean_absolute_difference_as_percent_of_the_mean_size": 48.4, "mean_absolute_difference_in_changes_between_members_as_percent_of_their_mean_size": 43.8}, "HSE06, relaxed against r²SCAN": {"on_each_member's_sign": {"agree": 12, "disagree": 0}, "on_each_pair's_order": {"agree": 56, "disagree": 0, "too_close_to_tell": 10}, "mean_difference": 0.219, "mean_absolute_difference_as_percent_of_the_mean_size": 23.3, "mean_absolute_difference_in_changes_between_members_as_percent_of_their_mean_size": 14.6}}}, {"quantity": "the formation energy at charge −1, in eV", "methods_and_checks": ["Plane-wave PAW DFT, in periodic amorphous cells of 52 to 72 metal atoms that a learned potential quenched and r²SCAN relaxed. r²SCAN found the structures, and the hybrids are single points there. DD-PBE0 has 1/ε∞ of exact exchange, and HISS is a double range-separated hybrid. \"HSE06, relaxed\" is no single point, but has each structure converged again in HSE06. At each charge DFT relaxed starting structures about the site, and for a full shell that stayed there a learned potential proposed more. The lowest form at the site was taken, which needn't be the lowest in the cell. Where hops were searched, it then settled, step by step, into any lower minimum that it reaches with its electrons kept, either over less than 0.2 eV or, if that minimum is no hop away, by a way no higher than its lowest hop. Values are for the settled form unless they say otherwise. H was searched throughout one sphere, of radius 3.5 Å about an O, so its forms lie at different places. At +1 it's a hydroxyl. At −1 it was searched as H⁻ on metal, and separately as a hydroxyl beside two electrons that metals trap within 4.2 Å of the H, and a level takes the lower of those in each method unless it says otherwise. That second search mostly began by drawing two metals together as the O between them made way, or by making room for a lone pair on any Sn, Sb or Ge. It had no learned potential, hops or settling, so how fast its form arises is unknown, and charge 0 wasn't started from it. A formation energy has the Fermi level at the conduction edge, counts O from ½O₂ and H from ½H₂ at rest, and has Kumagai and Oba's correction for a charge's images. A level (q/q′) is the Fermi level at which those charges tie. Levels are counted from the same method's conduction edge in the perfect cell, with its atoms at rest, so a negative one is in the gap and a positive one in the band. A site that has no such form, as one that traps nothing, has no value. A random sample of defects was repeated, across some tens of amorphous oxides of In or Sn with various other cations. From each method's conduction edge, 136 levels lay on average 0.53 eV higher in r²SCAN than in the RPA with G₀W₀'s edge, and 0.38 higher in HSE06 (20 and 14% of G₀W₀'s gap). DD-PBE0's and HISS's differed from the RPA's by 2 and 4% of it (root mean squares), though their gaps are 19 and 23% wider. None of those was a one-electron level, or that of a hydroxyl's own search. Shallow forms may ionise in a larger cell. Nothing that this method gives for defects in this film has been checked against measurements. Against six measured amorphous oxides with Sn or Mg, HSE06's gaps were on average 31% too narrow, and HISS's and DD-PBE0's 12 and 15% off (root mean squares). What follows is of the same method in oxides of In, Ga and Zn alone. We found no measured thermodynamic level or formation energy of this defect in an amorphous film, so those and their trends with composition are unchecked. r²SCAN and HSE06 make H a shallow donor in crystalline ZnO, In₂O₃ and β-Ga₂O₃, as H or muonium is observed to be, while DD-PBE0 and HISS put its (+1/−1) level 0.3 eV under β-Ga₂O₃'s conduction edge. In dense amorphous InGaZnO₄ each method makes the lowest H⁺ stabler than the lowest H⁻ up to the conduction edge, in all eight cells, and in HSE06 no neutral atom was stable at any of 58 sites, as measured carriers and muons imply. A hydroxyl beside two trapped electrons, which was searched after that check, is stabler than the cell's lowest H⁺ at the edge in one of them in DD-PBE0 and HISS, and in none in r²SCAN or HSE06. With no bar set, H⁻'s filled level there (at the 50 or so sites where it stood out from the valence band) was on average 27% shallower in HSE06 than a measured state that grows with H but may be OH's, and 3 to 6% deeper in HISS and DD-PBE0. Five of hydrogen's harmonic wavenumbers in crystalline ZnO and In₂O₃ were 5.3% from measured ones in r²SCAN (root mean square, with the stretches' anharmonicity taken out), which just misses our bar of 5%. HSE06's gap of amorphous InGaZnO₄ is 21% under measured ones, and DD-PBE0's and HISS's are 8 to 9% over."], "members": [{"member": "cell 1, site 106", "r²SCAN": -0.07, "HSE06": -0.25, "DD-PBE0": -0.64, "HISS": -0.47, "HSE06, relaxed": -0.3}, {"member": "cell 1, site 114", "r²SCAN": 0.09, "HSE06": -0.16, "DD-PBE0": -0.56, "HISS": -0.51, "HSE06, relaxed": -0.2}, {"member": "cell 2, site 145", "r²SCAN": 0.39, "HSE06": 0.0, "DD-PBE0": -0.43, "HISS": -0.46, "HSE06, relaxed": -0.04}, {"member": "cell 2, site 89", "r²SCAN": 0.22, "HSE06": -0.08, "DD-PBE0": -0.48, "HISS": -0.42, "HSE06, relaxed": -0.11}, {"member": "cell 3, site 75", "r²SCAN": -0.12, "HSE06": -0.45, "DD-PBE0": -0.87, "HISS": -0.95, "HSE06, relaxed": -0.46}, {"member": "cell 3, site 83", "note": "Its trapped form is shallow in r²SCAN.", "r²SCAN": 0.54, "HSE06": 0.3, "DD-PBE0": -0.1, "HISS": -0.23}, {"member": "cell 4, site 113", "r²SCAN": -0.12, "HSE06": -0.37, "DD-PBE0": -0.73, "HISS": -0.56, "HSE06, relaxed": -0.41}, {"member": "cell 4, site 130", "r²SCAN": 0.43, "HSE06": 0.27, "DD-PBE0": -0.13, "HISS": 0.07, "HSE06, relaxed": 0.23}, {"member": "cell 5, site 118", "r²SCAN": -0.4, "HSE06": -0.68, "DD-PBE0": -1.11, "HISS": -1.12, "HSE06, relaxed": -0.72}, {"member": "cell 5, site 131", "r²SCAN": 0.49, "HSE06": 0.22, "DD-PBE0": -0.17, "HISS": -0.03, "HSE06, relaxed": 0.16}, {"member": "cell 6, site 151", "r²SCAN": 0.34, "HSE06": 0.08, "DD-PBE0": -0.34, "HISS": -0.38, "HSE06, relaxed": 0.04}, {"member": "cell 6, site 159", "r²SCAN": 0.25, "HSE06": -0.08, "DD-PBE0": -0.5, "HISS": -0.51, "HSE06, relaxed": -0.12}], "agreement": {"margin": 0.05, "all methods": {"on_each_member's_sign": {"agree": 4, "disagree": 8}, "on_each_pair's_order": {"agree": 46, "disagree": 3, "too_close_to_tell": 17}}, "HSE06 against r²SCAN": {"on_each_member's_sign": {"agree": 8, "disagree": 3, "too_close_to_tell": 1}, "on_each_pair's_order": {"agree": 57, "disagree": 0, "too_close_to_tell": 9}, "mean_difference": -0.27, "mean_absolute_difference_as_percent_of_the_mean_size": 93.6, "mean_absolute_difference_in_changes_between_members_as_percent_of_their_mean_size": 21.4}, "DD-PBE0 against r²SCAN": {"on_each_member's_sign": {"agree": 4, "disagree": 8}, "on_each_pair's_order": {"agree": 56, "disagree": 0, "too_close_to_tell": 10}, "mean_difference": -0.675, "mean_absolute_difference_as_percent_of_the_mean_size": 234.1, "mean_absolute_difference_in_changes_between_members_as_percent_of_their_mean_size": 26.3}, "HISS against r²SCAN": {"on_each_member's_sign": {"agree": 5, "disagree": 6, "too_close_to_tell": 1}, "on_each_pair's_order": {"agree": 46, "disagree": 2, "too_close_to_tell": 18}, "mean_difference": -0.634, "mean_absolute_difference_as_percent_of_the_mean_size": 219.9, "mean_absolute_difference_in_changes_between_members_as_percent_of_their_mean_size": 58.0}, "HSE06, relaxed against r²SCAN": {"on_each_member's_sign": {"agree": 6, "disagree": 3, "too_close_to_tell": 2}, "on_each_pair's_order": {"agree": 48, "disagree": 1, "too_close_to_tell": 6}, "mean_difference": -0.312, "mean_absolute_difference_as_percent_of_the_mean_size": 117.5, "mean_absolute_difference_in_changes_between_members_as_percent_of_their_mean_size": 21.5}}}, {"quantity": "the level (+1/−1) from the conduction edge with H⁻ alone at −1, in eV", "methods_and_checks": ["Plane-wave PAW DFT, in periodic amorphous cells of 52 to 72 metal atoms that a learned potential quenched and r²SCAN relaxed. r²SCAN found the structures, and the hybrids are single points there. DD-PBE0 has 1/ε∞ of exact exchange, and HISS is a double range-separated hybrid. \"HSE06, relaxed\" is no single point, but has each structure converged again in HSE06. At each charge DFT relaxed starting structures about the site, and for a full shell that stayed there a learned potential proposed more. The lowest form at the site was taken, which needn't be the lowest in the cell. Where hops were searched, it then settled, step by step, into any lower minimum that it reaches with its electrons kept, either over less than 0.2 eV or, if that minimum is no hop away, by a way no higher than its lowest hop. Values are for the settled form unless they say otherwise. H was searched throughout one sphere, of radius 3.5 Å about an O, so its forms lie at different places. At +1 it's a hydroxyl. At −1 it was searched as H⁻ on metal, and separately as a hydroxyl beside two electrons that metals trap within 4.2 Å of the H, and a level takes the lower of those in each method unless it says otherwise. That second search mostly began by drawing two metals together as the O between them made way, or by making room for a lone pair on any Sn, Sb or Ge. It had no learned potential, hops or settling, so how fast its form arises is unknown, and charge 0 wasn't started from it. A formation energy has the Fermi level at the conduction edge, counts O from ½O₂ and H from ½H₂ at rest, and has Kumagai and Oba's correction for a charge's images. A level (q/q′) is the Fermi level at which those charges tie. Levels are counted from the same method's conduction edge in the perfect cell, with its atoms at rest, so a negative one is in the gap and a positive one in the band. A site that has no such form, as one that traps nothing, has no value. A random sample of defects was repeated, across some tens of amorphous oxides of In or Sn with various other cations. From each method's conduction edge, 136 levels lay on average 0.53 eV higher in r²SCAN than in the RPA with G₀W₀'s edge, and 0.38 higher in HSE06 (20 and 14% of G₀W₀'s gap). DD-PBE0's and HISS's differed from the RPA's by 2 and 4% of it (root mean squares), though their gaps are 19 and 23% wider. None of those was a one-electron level, or that of a hydroxyl's own search. Shallow forms may ionise in a larger cell. Nothing that this method gives for defects in this film has been checked against measurements. Against six measured amorphous oxides with Sn or Mg, HSE06's gaps were on average 31% too narrow, and HISS's and DD-PBE0's 12 and 15% off (root mean squares). What follows is of the same method in oxides of In, Ga and Zn alone. We found no measured thermodynamic level or formation energy of this defect in an amorphous film, so those and their trends with composition are unchecked. r²SCAN and HSE06 make H a shallow donor in crystalline ZnO, In₂O₃ and β-Ga₂O₃, as H or muonium is observed to be, while DD-PBE0 and HISS put its (+1/−1) level 0.3 eV under β-Ga₂O₃'s conduction edge. In dense amorphous InGaZnO₄ each method makes the lowest H⁺ stabler than the lowest H⁻ up to the conduction edge, in all eight cells, and in HSE06 no neutral atom was stable at any of 58 sites, as measured carriers and muons imply. A hydroxyl beside two trapped electrons, which was searched after that check, is stabler than the cell's lowest H⁺ at the edge in one of them in DD-PBE0 and HISS, and in none in r²SCAN or HSE06. With no bar set, H⁻'s filled level there (at the 50 or so sites where it stood out from the valence band) was on average 27% shallower in HSE06 than a measured state that grows with H but may be OH's, and 3 to 6% deeper in HISS and DD-PBE0. Five of hydrogen's harmonic wavenumbers in crystalline ZnO and In₂O₃ were 5.3% from measured ones in r²SCAN (root mean square, with the stretches' anharmonicity taken out), which just misses our bar of 5%. HSE06's gap of amorphous InGaZnO₄ is 21% under measured ones, and DD-PBE0's and HISS's are 8 to 9% over."], "members": [{"member": "cell 1, site 106", "r²SCAN": 1.13, "HSE06": 0.94, "DD-PBE0": 0.54, "HISS": 0.55, "HSE06, relaxed": 0.9}, {"member": "cell 1, site 114", "r²SCAN": 1.1, "HSE06": 0.88, "DD-PBE0": 0.47, "HISS": 0.47, "HSE06, relaxed": 0.83}, {"member": "cell 2, site 145", "r²SCAN": 1.09, "HSE06": 0.95, "DD-PBE0": 0.55, "HISS": 0.6, "HSE06, relaxed": 0.89}, {"member": "cell 2, site 89", "r²SCAN": 1.16, "HSE06": 1.01, "DD-PBE0": 0.61, "HISS": 0.69, "HSE06, relaxed": 0.95}, {"member": "cell 3, site 75", "r²SCAN": 1.17, "HSE06": 0.99, "DD-PBE0": 0.58, "HISS": 0.61, "HSE06, relaxed": 0.94}, {"member": "cell 3, site 83", "r²SCAN": 0.77, "HSE06": 0.59, "DD-PBE0": 0.18, "HISS": 0.24, "HSE06, relaxed": 0.54}, {"member": "cell 4, site 113", "r²SCAN": 1.39, "HSE06": 1.21, "DD-PBE0": 0.8, "HISS": 0.79, "HSE06, relaxed": 1.17}, {"member": "cell 4, site 130", "r²SCAN": 1.08, "HSE06": 0.93, "DD-PBE0": 0.53, "HISS": 0.59, "HSE06, relaxed": 0.89}, {"member": "cell 5, site 118", "r²SCAN": 0.75, "HSE06": 0.56, "DD-PBE0": 0.16, "HISS": 0.22, "HSE06, relaxed": 0.51}, {"member": "cell 5, site 131", "r²SCAN": 1.09, "HSE06": 0.91, "DD-PBE0": 0.5, "HISS": 0.53, "HSE06, relaxed": 0.85}, {"member": "cell 6, site 151", "r²SCAN": 0.94, "HSE06": 0.79, "DD-PBE0": 0.38, "HISS": 0.33, "HSE06, relaxed": 0.74}, {"member": "cell 6, site 159", "r²SCAN": 1.09, "HSE06": 0.96, "DD-PBE0": 0.56, "HISS": 0.6, "HSE06, relaxed": 0.92}], "agreement": {"margin": 0.05, "all methods": {"on_each_member's_sign": {"agree": 12, "disagree": 0}, "on_each_pair's_order": {"agree": 43, "disagree": 0, "too_close_to_tell": 23}}, "HSE06 against r²SCAN": {"on_each_member's_sign": {"agree": 12, "disagree": 0}, "on_each_pair's_order": {"agree": 44, "disagree": 0, "too_close_to_tell": 22}, "mean_difference": -0.17, "mean_absolute_difference_as_percent_of_the_mean_size": 16.0, "mean_absolute_difference_in_changes_between_members_as_percent_of_their_mean_size": 15.7}, "DD-PBE0 against r²SCAN": {"on_each_member's_sign": {"agree": 12, "disagree": 0}, "on_each_pair's_order": {"agree": 43, "disagree": 0, "too_close_to_tell": 23}, "mean_difference": -0.575, "mean_absolute_difference_as_percent_of_the_mean_size": 54.1, "mean_absolute_difference_in_changes_between_members_as_percent_of_their_mean_size": 17.0}, "HISS against r²SCAN": {"on_each_member's_sign": {"agree": 12, "disagree": 0}, "on_each_pair's_order": {"agree": 44, "disagree": 0, "too_close_to_tell": 22}, "mean_difference": -0.545, "mean_absolute_difference_as_percent_of_the_mean_size": 51.3, "mean_absolute_difference_in_changes_between_members_as_percent_of_their_mean_size": 33.5}, "HSE06, relaxed against r²SCAN": {"on_each_member's_sign": {"agree": 12, "disagree": 0}, "on_each_pair's_order": {"agree": 43, "disagree": 0, "too_close_to_tell": 23}, "mean_difference": -0.219, "mean_absolute_difference_as_percent_of_the_mean_size": 20.6, "mean_absolute_difference_in_changes_between_members_as_percent_of_their_mean_size": 16.5}}}, {"quantity": "the formation energy at charge −1 with H⁻ alone, in eV", "methods_and_checks": ["Plane-wave PAW DFT, in periodic amorphous cells of 52 to 72 metal atoms that a learned potential quenched and r²SCAN relaxed. r²SCAN found the structures, and the hybrids are single points there. DD-PBE0 has 1/ε∞ of exact exchange, and HISS is a double range-separated hybrid. \"HSE06, relaxed\" is no single point, but has each structure converged again in HSE06. At each charge DFT relaxed starting structures about the site, and for a full shell that stayed there a learned potential proposed more. The lowest form at the site was taken, which needn't be the lowest in the cell. Where hops were searched, it then settled, step by step, into any lower minimum that it reaches with its electrons kept, either over less than 0.2 eV or, if that minimum is no hop away, by a way no higher than its lowest hop. Values are for the settled form unless they say otherwise. H was searched throughout one sphere, of radius 3.5 Å about an O, so its forms lie at different places. At +1 it's a hydroxyl. At −1 it was searched as H⁻ on metal, and separately as a hydroxyl beside two electrons that metals trap within 4.2 Å of the H, and a level takes the lower of those in each method unless it says otherwise. That second search mostly began by drawing two metals together as the O between them made way, or by making room for a lone pair on any Sn, Sb or Ge. It had no learned potential, hops or settling, so how fast its form arises is unknown, and charge 0 wasn't started from it. A formation energy has the Fermi level at the conduction edge, counts O from ½O₂ and H from ½H₂ at rest, and has Kumagai and Oba's correction for a charge's images. A level (q/q′) is the Fermi level at which those charges tie. Levels are counted from the same method's conduction edge in the perfect cell, with its atoms at rest, so a negative one is in the gap and a positive one in the band. A site that has no such form, as one that traps nothing, has no value. A random sample of defects was repeated, across some tens of amorphous oxides of In or Sn with various other cations. From each method's conduction edge, 136 levels lay on average 0.53 eV higher in r²SCAN than in the RPA with G₀W₀'s edge, and 0.38 higher in HSE06 (20 and 14% of G₀W₀'s gap). DD-PBE0's and HISS's differed from the RPA's by 2 and 4% of it (root mean squares), though their gaps are 19 and 23% wider. None of those was a one-electron level, or that of a hydroxyl's own search. Shallow forms may ionise in a larger cell. Nothing that this method gives for defects in this film has been checked against measurements. Against six measured amorphous oxides with Sn or Mg, HSE06's gaps were on average 31% too narrow, and HISS's and DD-PBE0's 12 and 15% off (root mean squares). What follows is of the same method in oxides of In, Ga and Zn alone. We found no measured thermodynamic level or formation energy of this defect in an amorphous film, so those and their trends with composition are unchecked. r²SCAN and HSE06 make H a shallow donor in crystalline ZnO, In₂O₃ and β-Ga₂O₃, as H or muonium is observed to be, while DD-PBE0 and HISS put its (+1/−1) level 0.3 eV under β-Ga₂O₃'s conduction edge. In dense amorphous InGaZnO₄ each method makes the lowest H⁺ stabler than the lowest H⁻ up to the conduction edge, in all eight cells, and in HSE06 no neutral atom was stable at any of 58 sites, as measured carriers and muons imply. A hydroxyl beside two trapped electrons, which was searched after that check, is stabler than the cell's lowest H⁺ at the edge in one of them in DD-PBE0 and HISS, and in none in r²SCAN or HSE06. With no bar set, H⁻'s filled level there (at the 50 or so sites where it stood out from the valence band) was on average 27% shallower in HSE06 than a measured state that grows with H but may be OH's, and 3 to 6% deeper in HISS and DD-PBE0. Five of hydrogen's harmonic wavenumbers in crystalline ZnO and In₂O₃ were 5.3% from measured ones in r²SCAN (root mean square, with the stretches' anharmonicity taken out), which just misses our bar of 5%. HSE06's gap of amorphous InGaZnO₄ is 21% under measured ones, and DD-PBE0's and HISS's are 8 to 9% over."], "members": [{"member": "cell 1, site 106", "note": "Its own metals are SnZn.", "r²SCAN": 1.16, "HSE06": 1.01, "DD-PBE0": 0.59, "HISS": 0.57, "HSE06, relaxed": 0.96}, {"member": "cell 1, site 114", "note": "Its own metals are Sn2.", "r²SCAN": 1.24, "HSE06": 1.02, "DD-PBE0": 0.58, "HISS": 0.53, "HSE06, relaxed": 0.96}, {"member": "cell 2, site 145", "note": "Its own metals are SnZn.", "r²SCAN": 1.06, "HSE06": 0.89, "DD-PBE0": 0.47, "HISS": 0.42, "HSE06, relaxed": 0.85}, {"member": "cell 2, site 89", "note": "Its own metals are GaZn.", "r²SCAN": 1.64, "HSE06": 1.5, "DD-PBE0": 1.1, "HISS": 1.18, "HSE06, relaxed": 1.46}, {"member": "cell 3, site 75", "note": "Its own metals are Sn.", "r²SCAN": 1.43, "HSE06": 1.22, "DD-PBE0": 0.79, "HISS": 0.75, "HSE06, relaxed": 1.21}, {"member": "cell 3, site 83", "note": "Its own metals are GaZn.", "r²SCAN": 0.64, "HSE06": 0.4, "DD-PBE0": -0.05, "HISS": -0.23, "HSE06, relaxed": 0.39}, {"member": "cell 4, site 113", "note": "Its own metals are Sn.", "r²SCAN": 1.49, "HSE06": 1.31, "DD-PBE0": 0.88, "HISS": 0.82, "HSE06, relaxed": 1.26}, {"member": "cell 4, site 130", "note": "Its own metals are Zn2.", "r²SCAN": 1.39, "HSE06": 1.22, "DD-PBE0": 0.81, "HISS": 0.88, "HSE06, relaxed": 1.18}, {"member": "cell 5, site 118", "note": "Its own metals are SnZn.", "r²SCAN": 0.82, "HSE06": 0.64, "DD-PBE0": 0.22, "HISS": 0.21, "HSE06, relaxed": 0.6}, {"member": "cell 5, site 131", "note": "Its own metals are Zn2.", "r²SCAN": 1.44, "HSE06": 1.28, "DD-PBE0": 0.85, "HISS": 0.85, "HSE06, relaxed": 1.21}, {"member": "cell 6, site 151", "note": "Its own metals are SnZn.", "r²SCAN": 0.96, "HSE06": 0.76, "DD-PBE0": 0.32, "HISS": 0.18, "HSE06, relaxed": 0.72}, {"member": "cell 6, site 159", "note": "Its own metals are GaZn.", "r²SCAN": 0.97, "HSE06": 0.88, "DD-PBE0": 0.45, "HISS": 0.43, "HSE06, relaxed": 0.85}], "agreement": {"margin": 0.05, "all methods": {"on_each_member's_sign": {"agree": 11, "disagree": 1}, "on_each_pair's_order": {"agree": 56, "disagree": 1, "too_close_to_tell": 9}}, "HSE06 against r²SCAN": {"on_each_member's_sign": {"agree": 12, "disagree": 0}, "on_each_pair's_order": {"agree": 59, "disagree": 0, "too_close_to_tell": 7}, "mean_difference": -0.176, "mean_absolute_difference_as_percent_of_the_mean_size": 14.8, "mean_absolute_difference_in_changes_between_members_as_percent_of_their_mean_size": 12.8}, "DD-PBE0 against r²SCAN": {"on_each_member's_sign": {"agree": 11, "disagree": 0, "too_close_to_tell": 1}, "on_each_pair's_order": {"agree": 59, "disagree": 0, "too_close_to_tell": 7}, "mean_difference": -0.602, "mean_absolute_difference_as_percent_of_the_mean_size": 50.8, "mean_absolute_difference_in_changes_between_members_as_percent_of_their_mean_size": 16.0}, "HISS against r²SCAN": {"on_each_member's_sign": {"agree": 11, "disagree": 1}, "on_each_pair's_order": {"agree": 57, "disagree": 1, "too_close_to_tell": 8}, "mean_difference": -0.638, "mean_absolute_difference_as_percent_of_the_mean_size": 53.7, "mean_absolute_difference_in_changes_between_members_as_percent_of_their_mean_size": 37.2}, "HSE06, relaxed against r²SCAN": {"on_each_member's_sign": {"agree": 12, "disagree": 0}, "on_each_pair's_order": {"agree": 58, "disagree": 0, "too_close_to_tell": 8}, "mean_difference": -0.216, "mean_absolute_difference_as_percent_of_the_mean_size": 18.2, "mean_absolute_difference_in_changes_between_members_as_percent_of_their_mean_size": 11.9}}}, {"quantity": "the energy at charge −1 of the hydroxyl beside trapped electrons, over H⁻'s, in eV", "methods_and_checks": ["Plane-wave PAW DFT, in periodic amorphous cells of 52 to 72 metal atoms that a learned potential quenched and r²SCAN relaxed. r²SCAN found the structures, and the hybrids are single points there. DD-PBE0 has 1/ε∞ of exact exchange, and HISS is a double range-separated hybrid. \"HSE06, relaxed\" is no single point, but has each structure converged again in HSE06. At each charge DFT relaxed starting structures about the site, and for a full shell that stayed there a learned potential proposed more. The lowest form at the site was taken, which needn't be the lowest in the cell. Where hops were searched, it then settled, step by step, into any lower minimum that it reaches with its electrons kept, either over less than 0.2 eV or, if that minimum is no hop away, by a way no higher than its lowest hop. Values are for the settled form unless they say otherwise. H was searched throughout one sphere, of radius 3.5 Å about an O, so its forms lie at different places. At +1 it's a hydroxyl. At −1 it was searched as H⁻ on metal, and separately as a hydroxyl beside two electrons that metals trap within 4.2 Å of the H, and a level takes the lower of those in each method unless it says otherwise. That second search mostly began by drawing two metals together as the O between them made way, or by making room for a lone pair on any Sn, Sb or Ge. It had no learned potential, hops or settling, so how fast its form arises is unknown, and charge 0 wasn't started from it. A formation energy has the Fermi level at the conduction edge, counts O from ½O₂ and H from ½H₂ at rest, and has Kumagai and Oba's correction for a charge's images. A level (q/q′) is the Fermi level at which those charges tie. Levels are counted from the same method's conduction edge in the perfect cell, with its atoms at rest, so a negative one is in the gap and a positive one in the band. A site that has no such form, as one that traps nothing, has no value. A random sample of defects was repeated, across some tens of amorphous oxides of In or Sn with various other cations. From each method's conduction edge, 136 levels lay on average 0.53 eV higher in r²SCAN than in the RPA with G₀W₀'s edge, and 0.38 higher in HSE06 (20 and 14% of G₀W₀'s gap). DD-PBE0's and HISS's differed from the RPA's by 2 and 4% of it (root mean squares), though their gaps are 19 and 23% wider. None of those was a one-electron level, or that of a hydroxyl's own search. Shallow forms may ionise in a larger cell. Nothing that this method gives for defects in this film has been checked against measurements. Against six measured amorphous oxides with Sn or Mg, HSE06's gaps were on average 31% too narrow, and HISS's and DD-PBE0's 12 and 15% off (root mean squares). What follows is of the same method in oxides of In, Ga and Zn alone. We found no measured thermodynamic level or formation energy of this defect in an amorphous film, so those and their trends with composition are unchecked. r²SCAN and HSE06 make H a shallow donor in crystalline ZnO, In₂O₃ and β-Ga₂O₃, as H or muonium is observed to be, while DD-PBE0 and HISS put its (+1/−1) level 0.3 eV under β-Ga₂O₃'s conduction edge. In dense amorphous InGaZnO₄ each method makes the lowest H⁺ stabler than the lowest H⁻ up to the conduction edge, in all eight cells, and in HSE06 no neutral atom was stable at any of 58 sites, as measured carriers and muons imply. A hydroxyl beside two trapped electrons, which was searched after that check, is stabler than the cell's lowest H⁺ at the edge in one of them in DD-PBE0 and HISS, and in none in r²SCAN or HSE06. With no bar set, H⁻'s filled level there (at the 50 or so sites where it stood out from the valence band) was on average 27% shallower in HSE06 than a measured state that grows with H but may be OH's, and 3 to 6% deeper in HISS and DD-PBE0. Five of hydrogen's harmonic wavenumbers in crystalline ZnO and In₂O₃ were 5.3% from measured ones in r²SCAN (root mean square, with the stretches' anharmonicity taken out), which just misses our bar of 5%. HSE06's gap of amorphous InGaZnO₄ is 21% under measured ones, and DD-PBE0's and HISS's are 8 to 9% over."], "members": [{"member": "cell 1, site 106", "r²SCAN": -1.24, "HSE06": -1.26, "DD-PBE0": -1.23, "HISS": -1.04, "HSE06, relaxed": -1.26}, {"member": "cell 1, site 114", "r²SCAN": -1.15, "HSE06": -1.17, "DD-PBE0": -1.15, "HISS": -1.04, "HSE06, relaxed": -1.16}, {"member": "cell 2, site 145", "r²SCAN": -0.68, "HSE06": -0.9, "DD-PBE0": -0.9, "HISS": -0.88, "HSE06, relaxed": -0.89}, {"member": "cell 2, site 89", "r²SCAN": -1.42, "HSE06": -1.58, "DD-PBE0": -1.58, "HISS": -1.6, "HSE06, relaxed": -1.57}, {"member": "cell 3, site 75", "r²SCAN": -1.55, "HSE06": -1.66, "DD-PBE0": -1.66, "HISS": -1.71, "HSE06, relaxed": -1.66}, {"member": "cell 3, site 83", "note": "Its trapped form is shallow in r²SCAN.", "r²SCAN": -0.11, "HSE06": -0.1, "DD-PBE0": -0.05, "HISS": 0.16}, {"member": "cell 4, site 113", "r²SCAN": -1.6, "HSE06": -1.68, "DD-PBE0": -1.61, "HISS": -1.37, "HSE06, relaxed": -1.68}, {"member": "cell 4, site 130", "r²SCAN": -0.97, "HSE06": -0.95, "DD-PBE0": -0.94, "HISS": -0.8, "HSE06, relaxed": -0.95}, {"member": "cell 5, site 118", "r²SCAN": -1.23, "HSE06": -1.32, "DD-PBE0": -1.32, "HISS": -1.33, "HSE06, relaxed": -1.32}, {"member": "cell 5, site 131", "r²SCAN": -0.95, "HSE06": -1.05, "DD-PBE0": -1.02, "HISS": -0.88, "HSE06, relaxed": -1.05}, {"member": "cell 6, site 151", "r²SCAN": -0.61, "HSE06": -0.68, "DD-PBE0": -0.66, "HISS": -0.55, "HSE06, relaxed": -0.68}, {"member": "cell 6, site 159", "r²SCAN": -0.72, "HSE06": -0.96, "DD-PBE0": -0.95, "HISS": -0.94, "HSE06, relaxed": -0.97}], "agreement": {"margin": 0.05, "all methods": {"on_each_member's_sign": {"agree": 11, "disagree": 1}, "on_each_pair's_order": {"agree": 55, "disagree": 4, "too_close_to_tell": 7}}, "HSE06 against r²SCAN": {"on_each_member's_sign": {"agree": 12, "disagree": 0}, "on_each_pair's_order": {"agree": 60, "disagree": 0, "too_close_to_tell": 6}, "mean_difference": -0.09, "mean_absolute_difference_as_percent_of_the_mean_size": 9.3, "mean_absolute_difference_in_changes_between_members_as_percent_of_their_mean_size": 19.2}, "DD-PBE0 against r²SCAN": {"on_each_member's_sign": {"agree": 11, "disagree": 0, "too_close_to_tell": 1}, "on_each_pair's_order": {"agree": 59, "disagree": 0, "too_close_to_tell": 7}, "mean_difference": -0.07, "mean_absolute_difference_as_percent_of_the_mean_size": 8.5, "mean_absolute_difference_in_changes_between_members_as_percent_of_their_mean_size": 22.1}, "HISS against r²SCAN": {"on_each_member's_sign": {"agree": 11, "disagree": 1}, "on_each_pair's_order": {"agree": 55, "disagree": 4, "too_close_to_tell": 7}, "mean_difference": 0.0208, "mean_absolute_difference_as_percent_of_the_mean_size": 16.1, "mean_absolute_difference_in_changes_between_members_as_percent_of_their_mean_size": 42.2}, "HSE06, relaxed against r²SCAN": {"on_each_member's_sign": {"agree": 11, "disagree": 0}, "on_each_pair's_order": {"agree": 50, "disagree": 0, "too_close_to_tell": 5}, "mean_difference": -0.0973, "mean_absolute_difference_as_percent_of_the_mean_size": 9.2, "mean_absolute_difference_in_changes_between_members_as_percent_of_their_mean_size": 23.2}}}, {"quantity": "the barrier of the lowest hop found at charge +1 (the proton moves to another O), in eV", "methods_and_checks": ["Plane-wave PAW DFT, in periodic amorphous cells of 52 to 72 metal atoms that a learned potential quenched and r²SCAN relaxed. r²SCAN found the structures, and the hybrids are single points there. DD-PBE0 has 1/ε∞ of exact exchange, and HISS is a double range-separated hybrid. \"HSE06, relaxed\" is no single point, but has each structure converged again in HSE06. At each charge DFT relaxed starting structures about the site, and for a full shell that stayed there a learned potential proposed more. The lowest form at the site was taken, which needn't be the lowest in the cell. Where hops were searched, it then settled, step by step, into any lower minimum that it reaches with its electrons kept, either over less than 0.2 eV or, if that minimum is no hop away, by a way no higher than its lowest hop. Values are for the settled form unless they say otherwise. H was searched throughout one sphere, of radius 3.5 Å about an O, so its forms lie at different places. At +1 it's a hydroxyl. At −1 it was searched as H⁻ on metal, and separately as a hydroxyl beside two electrons that metals trap within 4.2 Å of the H, and a level takes the lower of those in each method unless it says otherwise. That second search mostly began by drawing two metals together as the O between them made way, or by making room for a lone pair on any Sn, Sb or Ge. It had no learned potential, hops or settling, so how fast its form arises is unknown, and charge 0 wasn't started from it. A hop moves an O or H by over 1.5 Å to another site, or changes what an H is bonded to. It keeps any trapped electrons at every minimum and saddle on its way, and in r²SCAN has a barrier back of at least 0.15 eV. Its barrier is r²SCAN's highest saddle over the start, with no zero-point energy or correction for images. Where it has several, those within 0.1 eV of that one were tested too, and some lower ones, as where its prefactor is large. Its rate adds the waiting time over any of them that lengthens the wait by a quarter or more in some method. An untested one may still be the slowest. A rate is along that one way, and counts no time in any minimum but the start. A hop's end may fall further. A single hop may be undone, so these aren't the activation energies of diffusion. A hop is a site's lowest of its sort in r²SCAN, even where the defect would sooner ionise. A site has no value where none of that sort was converged, and may have none where its search suggests a lower one, so those that have one needn't be typical. Nor has it one in a method in which the hop is shallow, with a filled level at its start or a counted saddle over the conduction edge or within 0.3 eV of it. A random sample of defects was repeated, across some tens of amorphous oxides of In or Sn with various other cations. Against the RPA at the same structures, 227 barriers differed by 14% of their mean in r²SCAN, 8% in HSE06, 7% in DD-PBE0 and 18% in HISS (root mean squares). On average r²SCAN's were 7% lower, and HISS's 7% higher. The following tests are of the same methods in amorphous In–Ga–Zn oxides, and not in this film. Converged again in cells eight times as large, in r²SCAN at the lower cutoff, 61 barriers moved by 0.10 eV (root mean square; 12% of their mean), and most where the defect rearranges the film widely. Nine more had saddles whose filled level lay over r²SCAN's conduction edge or within 0.3 eV of it, and at least four of those ionised. Even with their electrons kept at the defect, the nine fell by 25% on average (17% in HSE06 at those structures), and two by over 75%. Nothing that this method gives for defects in this film has been checked against measurements. Against six measured amorphous oxides with Sn or Mg, HSE06's gaps were on average 31% too narrow, and HISS's and DD-PBE0's 12 and 15% off (root mean squares). What follows is of the same method in oxides of In, Ga and Zn alone. We found no measurement of single hops in a film, or of H⁻'s, so only H⁺'s long-range diffusion was tested. For H⁺ in crystalline In₂O₃, HSE06's diffusivity at 450 °C was 6 times the measured one, within our bar of 30 times, but its activation energy was 44% (0.21 eV) too high, which misses our bar of 25%. In amorphous InGaZnO₄, HSE06's diffusivity (a geometric mean of eight cells) was off from four measured ones by a factor of 12 (from the logarithms' root mean square), within the bar of 30, being about 12 times too low at 100 °C and 19 times too high at 400. Its activation energy was 54% (0.44 eV) over the slope through those four, which misses the bar of 25%, and the other methods' were 46 to 68% over. The search was widened after the first comparison, in which HSE06 had a factor of 14 and 61%. The four are from one study, by way of a later paper's figure, of films rich in H whose ratio we took to be 1:1:1, and don't lie on one line: deuterium's slope up to 200 °C is 0.89 eV, and H's from 300 °C is 1.29. In crystalline ZnO, where we set no bar as measured slopes disagree, HSE06's diffusivity at 300 °C was about 85 times two measured ones, which traps may lower. Models of films' anneals and transistors' drift that were built on like calculations have missed their tests against measurements."], "members": [{"member": "cell 1, site 106", "note": "Its own metals are GaZn.", "r²SCAN": 0.52, "HSE06": 0.54, "DD-PBE0": 0.57, "HISS": 0.64, "HSE06, relaxed": 0.55}, {"member": "cell 1, site 114", "note": "Its own metals are Sn2Zn.", "r²SCAN": 0.74, "HSE06": 0.72, "DD-PBE0": 0.73, "HISS": 0.73, "HSE06, relaxed": 0.72}, {"member": "cell 2, site 145", "note": "Its own metals are SnZn.", "r²SCAN": 0.88, "HSE06": 0.93, "DD-PBE0": 0.94, "HISS": 0.98, "HSE06, relaxed": 0.94}, {"member": "cell 2, site 89", "note": "Its own metals are SnZn2.", "r²SCAN": 0.34, "HSE06": 0.42, "DD-PBE0": 0.46, "HISS": 0.63, "HSE06, relaxed": 0.42}, {"member": "cell 3, site 75", "note": "Its own metals are GaSnZn.", "r²SCAN": 0.43, "HSE06": 0.46, "DD-PBE0": 0.48, "HISS": 0.56, "HSE06, relaxed": 0.46}, {"member": "cell 3, site 83", "note": "Its own metals are SnZn.", "r²SCAN": 0.44, "HSE06": 0.46, "DD-PBE0": 0.48, "HISS": 0.62, "HSE06, relaxed": 0.45}, {"member": "cell 4, site 113", "note": "Its own metals are Zn2.", "r²SCAN": 0.99, "HSE06": 1.04, "DD-PBE0": 1.06, "HISS": 1.15, "HSE06, relaxed": 1.04}, {"member": "cell 4, site 130", "note": "Its own metals are SnZn.", "r²SCAN": 1.33, "HSE06": 1.4, "DD-PBE0": 1.42, "HISS": 1.5, "HSE06, relaxed": 1.4}, {"member": "cell 5, site 118", "note": "Its own metals are SnZn2.", "r²SCAN": 0.78, "HSE06": 0.76, "DD-PBE0": 0.76, "HISS": 0.75, "HSE06, relaxed": 0.76}, {"member": "cell 5, site 131", "note": "Its own metals are Zn3.", "r²SCAN": 0.61, "HSE06": 0.62, "DD-PBE0": 0.62, "HISS": 0.61, "HSE06, relaxed": 0.62}, {"member": "cell 6, site 151", "note": "Its own metals are SnZn.", "r²SCAN": 0.52, "HSE06": 0.59, "DD-PBE0": 0.61, "HISS": 0.69, "HSE06, relaxed": 0.6}, {"member": "cell 6, site 159", "note": "Its own metals are SnZn.", "r²SCAN": 0.92, "HSE06": 0.91, "DD-PBE0": 0.9, "HISS": 0.86, "HSE06, relaxed": 0.91}], "agreement": {"margin": 0.05, "all methods": {"on_each_member's_sign": {"agree": 12, "disagree": 0}, "on_each_pair's_order": {"agree": 52, "disagree": 2, "too_close_to_tell": 12}}, "HSE06 against r²SCAN": {"on_each_member's_sign": {"agree": 12, "disagree": 0}, "on_each_pair's_order": {"agree": 59, "disagree": 0, "too_close_to_tell": 7}, "mean_difference": 0.0292, "mean_absolute_difference_as_percent_of_the_mean_size": 5.3, "mean_absolute_difference_in_changes_between_members_as_percent_of_their_mean_size": 12.6}, "DD-PBE0 against r²SCAN": {"on_each_member's_sign": {"agree": 12, "disagree": 0}, "on_each_pair's_order": {"agree": 58, "disagree": 0, "too_close_to_tell": 8}, "mean_difference": 0.0442, "mean_absolute_difference_as_percent_of_the_mean_size": 7.4, "mean_absolute_difference_in_changes_between_members_as_percent_of_their_mean_size": 16.3}, "HISS against r²SCAN": {"on_each_member's_sign": {"agree": 12, "disagree": 0}, "on_each_pair's_order": {"agree": 52, "disagree": 2, "too_close_to_tell": 12}, "mean_difference": 0.102, "mean_absolute_difference_as_percent_of_the_mean_size": 16.7, "mean_absolute_difference_in_changes_between_members_as_percent_of_their_mean_size": 36.5}, "HSE06, relaxed against r²SCAN": {"on_each_member's_sign": {"agree": 12, "disagree": 0}, "on_each_pair's_order": {"agree": 59, "disagree": 0, "too_close_to_tell": 7}, "mean_difference": 0.0308, "mean_absolute_difference_as_percent_of_the_mean_size": 5.5, "mean_absolute_difference_in_changes_between_members_as_percent_of_their_mean_size": 13.3}}}, {"quantity": "the barrier of the lowest hop found at charge −1 (from H on metal to a hydroxyl), in eV", "methods_and_checks": ["Plane-wave PAW DFT, in periodic amorphous cells of 52 to 72 metal atoms that a learned potential quenched and r²SCAN relaxed. r²SCAN found the structures, and the hybrids are single points there. DD-PBE0 has 1/ε∞ of exact exchange, and HISS is a double range-separated hybrid. \"HSE06, relaxed\" is no single point, but has each structure converged again in HSE06. At each charge DFT relaxed starting structures about the site, and for a full shell that stayed there a learned potential proposed more. The lowest form at the site was taken, which needn't be the lowest in the cell. Where hops were searched, it then settled, step by step, into any lower minimum that it reaches with its electrons kept, either over less than 0.2 eV or, if that minimum is no hop away, by a way no higher than its lowest hop. Values are for the settled form unless they say otherwise. H was searched throughout one sphere, of radius 3.5 Å about an O, so its forms lie at different places. At +1 it's a hydroxyl. At −1 it was searched as H⁻ on metal, and separately as a hydroxyl beside two electrons that metals trap within 4.2 Å of the H, and a level takes the lower of those in each method unless it says otherwise. That second search mostly began by drawing two metals together as the O between them made way, or by making room for a lone pair on any Sn, Sb or Ge. It had no learned potential, hops or settling, so how fast its form arises is unknown, and charge 0 wasn't started from it. A hop moves an O or H by over 1.5 Å to another site, or changes what an H is bonded to. It keeps any trapped electrons at every minimum and saddle on its way, and in r²SCAN has a barrier back of at least 0.15 eV. Its barrier is r²SCAN's highest saddle over the start, with no zero-point energy or correction for images. Where it has several, those within 0.1 eV of that one were tested too, and some lower ones, as where its prefactor is large. Its rate adds the waiting time over any of them that lengthens the wait by a quarter or more in some method. An untested one may still be the slowest. A rate is along that one way, and counts no time in any minimum but the start. A hop's end may fall further. A single hop may be undone, so these aren't the activation energies of diffusion. A hop is a site's lowest of its sort in r²SCAN, even where the defect would sooner ionise. A site has no value where none of that sort was converged, and may have none where its search suggests a lower one, so those that have one needn't be typical. Nor has it one in a method in which the hop is shallow, with a filled level at its start or a counted saddle over the conduction edge or within 0.3 eV of it. A random sample of defects was repeated, across some tens of amorphous oxides of In or Sn with various other cations. Against the RPA at the same structures, 227 barriers differed by 14% of their mean in r²SCAN, 8% in HSE06, 7% in DD-PBE0 and 18% in HISS (root mean squares). On average r²SCAN's were 7% lower, and HISS's 7% higher. The following tests are of the same methods in amorphous In–Ga–Zn oxides, and not in this film. Converged again in cells eight times as large, in r²SCAN at the lower cutoff, 61 barriers moved by 0.10 eV (root mean square; 12% of their mean), and most where the defect rearranges the film widely. Nine more had saddles whose filled level lay over r²SCAN's conduction edge or within 0.3 eV of it, and at least four of those ionised. Even with their electrons kept at the defect, the nine fell by 25% on average (17% in HSE06 at those structures), and two by over 75%. Nothing that this method gives for defects in this film has been checked against measurements. Against six measured amorphous oxides with Sn or Mg, HSE06's gaps were on average 31% too narrow, and HISS's and DD-PBE0's 12 and 15% off (root mean squares). What follows is of the same method in oxides of In, Ga and Zn alone. We found no measurement of single hops in a film, or of H⁻'s, so only H⁺'s long-range diffusion was tested. For H⁺ in crystalline In₂O₃, HSE06's diffusivity at 450 °C was 6 times the measured one, within our bar of 30 times, but its activation energy was 44% (0.21 eV) too high, which misses our bar of 25%. In amorphous InGaZnO₄, HSE06's diffusivity (a geometric mean of eight cells) was off from four measured ones by a factor of 12 (from the logarithms' root mean square), within the bar of 30, being about 12 times too low at 100 °C and 19 times too high at 400. Its activation energy was 54% (0.44 eV) over the slope through those four, which misses the bar of 25%, and the other methods' were 46 to 68% over. The search was widened after the first comparison, in which HSE06 had a factor of 14 and 61%. The four are from one study, by way of a later paper's figure, of films rich in H whose ratio we took to be 1:1:1, and don't lie on one line: deuterium's slope up to 200 °C is 0.89 eV, and H's from 300 °C is 1.29. In crystalline ZnO, where we set no bar as measured slopes disagree, HSE06's diffusivity at 300 °C was about 85 times two measured ones, which traps may lower. Models of films' anneals and transistors' drift that were built on like calculations have missed their tests against measurements."], "members": [{"member": "cell 1, site 106", "note": "Its own metals are SnZn.", "r²SCAN": 0.49, "HSE06": 0.49, "DD-PBE0": 0.51, "HISS": 0.64, "HSE06, relaxed": 0.49}, {"member": "cell 1, site 114", "note": "Its own metals are Sn2.", "r²SCAN": 0.5, "HSE06": 0.54, "DD-PBE0": 0.58, "HISS": 0.75, "HSE06, relaxed": 0.55}, {"member": "cell 2, site 145", "note": "Its own metals are SnZn.", "HSE06": 1.22, "DD-PBE0": 1.26, "HISS": 1.48, "HSE06, relaxed": 1.21}, {"member": "cell 2, site 89", "note": "Its own metals are GaZn.", "DD-PBE0": 1.76}, {"member": "cell 3, site 75", "note": "Its own metals are Sn.", "HSE06": 0.67, "DD-PBE0": 0.72, "HISS": 0.9, "HSE06, relaxed": 0.66}, {"member": "cell 3, site 83", "note": "Its own metals are GaZn.", "r²SCAN": 1.6, "HSE06": 1.75, "DD-PBE0": 1.82, "HISS": 2.12, "HSE06, relaxed": 1.75}, {"member": "cell 4, site 113", "note": "Its own metals are Sn.", "HSE06": 0.38, "DD-PBE0": 0.42, "HISS": 0.54, "HSE06, relaxed": 0.39}, {"member": "cell 5, site 118", "note": "Its own metals are SnZn.", "r²SCAN": 0.93, "HSE06": 0.93, "DD-PBE0": 0.95, "HISS": 1.04, "HSE06, relaxed": 0.93}, {"member": "cell 6, site 159", "note": "Its own metals are GaZn.", "HSE06": 1.25, "DD-PBE0": 1.32, "HISS": 1.69, "HSE06, relaxed": 1.24}], "agreement": {"margin": 0.05, "all methods": {"on_each_member's_sign": {"agree": 8, "disagree": 0}, "on_each_pair's_order": {"agree": 26, "disagree": 0, "too_close_to_tell": 2}}, "HSE06 against DD-PBE0": {"on_each_member's_sign": {"agree": 8, "disagree": 0}, "on_each_pair's_order": {"agree": 26, "disagree": 0, "too_close_to_tell": 2}, "mean_difference": -0.0437, "mean_absolute_difference_as_percent_of_the_mean_size": 4.6, "mean_absolute_difference_in_changes_between_members_as_percent_of_their_mean_size": 3.9}, "HISS against DD-PBE0": {"on_each_member's_sign": {"agree": 8, "disagree": 0}, "on_each_pair's_order": {"agree": 28, "disagree": 0}, "mean_difference": 0.198, "mean_absolute_difference_as_percent_of_the_mean_size": 20.8, "mean_absolute_difference_in_changes_between_members_as_percent_of_their_mean_size": 19.5}, "HSE06, relaxed against DD-PBE0": {"on_each_member's_sign": {"agree": 8, "disagree": 0}, "on_each_pair's_order": {"agree": 27, "disagree": 0, "too_close_to_tell": 1}, "mean_difference": -0.045, "mean_absolute_difference_as_percent_of_the_mean_size": 4.7, "mean_absolute_difference_in_changes_between_members_as_percent_of_their_mean_size": 4.8}, "r²SCAN against DD-PBE0": {"on_each_member's_sign": {"agree": 4, "disagree": 0}, "on_each_pair's_order": {"agree": 5, "disagree": 0, "too_close_to_tell": 1}, "mean_difference": -0.085, "mean_absolute_difference_as_percent_of_the_mean_size": 8.8, "mean_absolute_difference_in_changes_between_members_as_percent_of_their_mean_size": 15.3}}}, {"quantity": "the barrier of the lowest hop found at charge −1 (H moves among the metals), in eV", "methods_and_checks": ["Plane-wave PAW DFT, in periodic amorphous cells of 52 to 72 metal atoms that a learned potential quenched and r²SCAN relaxed. r²SCAN found the structures, and the hybrids are single points there. DD-PBE0 has 1/ε∞ of exact exchange, and HISS is a double range-separated hybrid. \"HSE06, relaxed\" is no single point, but has each structure converged again in HSE06. At each charge DFT relaxed starting structures about the site, and for a full shell that stayed there a learned potential proposed more. The lowest form at the site was taken, which needn't be the lowest in the cell. Where hops were searched, it then settled, step by step, into any lower minimum that it reaches with its electrons kept, either over less than 0.2 eV or, if that minimum is no hop away, by a way no higher than its lowest hop. Values are for the settled form unless they say otherwise. H was searched throughout one sphere, of radius 3.5 Å about an O, so its forms lie at different places. At +1 it's a hydroxyl. At −1 it was searched as H⁻ on metal, and separately as a hydroxyl beside two electrons that metals trap within 4.2 Å of the H, and a level takes the lower of those in each method unless it says otherwise. That second search mostly began by drawing two metals together as the O between them made way, or by making room for a lone pair on any Sn, Sb or Ge. It had no learned potential, hops or settling, so how fast its form arises is unknown, and charge 0 wasn't started from it. A hop moves an O or H by over 1.5 Å to another site, or changes what an H is bonded to. It keeps any trapped electrons at every minimum and saddle on its way, and in r²SCAN has a barrier back of at least 0.15 eV. Its barrier is r²SCAN's highest saddle over the start, with no zero-point energy or correction for images. Where it has several, those within 0.1 eV of that one were tested too, and some lower ones, as where its prefactor is large. Its rate adds the waiting time over any of them that lengthens the wait by a quarter or more in some method. An untested one may still be the slowest. A rate is along that one way, and counts no time in any minimum but the start. A hop's end may fall further. A single hop may be undone, so these aren't the activation energies of diffusion. A hop is a site's lowest of its sort in r²SCAN, even where the defect would sooner ionise. A site has no value where none of that sort was converged, and may have none where its search suggests a lower one, so those that have one needn't be typical. Nor has it one in a method in which the hop is shallow, with a filled level at its start or a counted saddle over the conduction edge or within 0.3 eV of it. A random sample of defects was repeated, across some tens of amorphous oxides of In or Sn with various other cations. Against the RPA at the same structures, 227 barriers differed by 14% of their mean in r²SCAN, 8% in HSE06, 7% in DD-PBE0 and 18% in HISS (root mean squares). On average r²SCAN's were 7% lower, and HISS's 7% higher. The following tests are of the same methods in amorphous In–Ga–Zn oxides, and not in this film. Converged again in cells eight times as large, in r²SCAN at the lower cutoff, 61 barriers moved by 0.10 eV (root mean square; 12% of their mean), and most where the defect rearranges the film widely. Nine more had saddles whose filled level lay over r²SCAN's conduction edge or within 0.3 eV of it, and at least four of those ionised. Even with their electrons kept at the defect, the nine fell by 25% on average (17% in HSE06 at those structures), and two by over 75%. Nothing that this method gives for defects in this film has been checked against measurements. Against six measured amorphous oxides with Sn or Mg, HSE06's gaps were on average 31% too narrow, and HISS's and DD-PBE0's 12 and 15% off (root mean squares). What follows is of the same method in oxides of In, Ga and Zn alone. We found no measurement of single hops in a film, or of H⁻'s, so only H⁺'s long-range diffusion was tested. For H⁺ in crystalline In₂O₃, HSE06's diffusivity at 450 °C was 6 times the measured one, within our bar of 30 times, but its activation energy was 44% (0.21 eV) too high, which misses our bar of 25%. In amorphous InGaZnO₄, HSE06's diffusivity (a geometric mean of eight cells) was off from four measured ones by a factor of 12 (from the logarithms' root mean square), within the bar of 30, being about 12 times too low at 100 °C and 19 times too high at 400. Its activation energy was 54% (0.44 eV) over the slope through those four, which misses the bar of 25%, and the other methods' were 46 to 68% over. The search was widened after the first comparison, in which HSE06 had a factor of 14 and 61%. The four are from one study, by way of a later paper's figure, of films rich in H whose ratio we took to be 1:1:1, and don't lie on one line: deuterium's slope up to 200 °C is 0.89 eV, and H's from 300 °C is 1.29. In crystalline ZnO, where we set no bar as measured slopes disagree, HSE06's diffusivity at 300 °C was about 85 times two measured ones, which traps may lower. Models of films' anneals and transistors' drift that were built on like calculations have missed their tests against measurements."], "members": [{"member": "cell 1, site 106", "note": "Its own metals are SnZn.", "r²SCAN": 0.58, "HSE06": 0.54, "DD-PBE0": 0.54, "HISS": 0.55, "HSE06, relaxed": 0.54}, {"member": "cell 1, site 114", "note": "Its own metals are Sn2.", "r²SCAN": 1.15, "HSE06": 1.28, "DD-PBE0": 1.34, "HISS": 1.57, "HSE06, relaxed": 1.27}, {"member": "cell 2, site 145", "note": "Its own metals are SnZn.", "r²SCAN": 1.36, "HSE06": 1.46, "DD-PBE0": 1.5, "HISS": 1.74, "HSE06, relaxed": 1.45}, {"member": "cell 2, site 89", "note": "Its own metals are GaZn.", "r²SCAN": 0.6, "HSE06": 0.61, "DD-PBE0": 0.62, "HISS": 0.67, "HSE06, relaxed": 0.59}, {"member": "cell 3, site 75", "note": "Its own metals are Sn.", "r²SCAN": 0.52, "HSE06": 0.59, "DD-PBE0": 0.61, "HISS": 0.73, "HSE06, relaxed": 0.59}, {"member": "cell 3, site 83", "note": "Its own metals are GaZn.", "r²SCAN": 1.45, "HSE06": 1.59, "DD-PBE0": 1.63, "HISS": 1.87, "HSE06, relaxed": 1.58}, {"member": "cell 4, site 113", "note": "Its own metals are Sn.", "r²SCAN": 0.47, "HSE06": 0.55, "DD-PBE0": 0.58, "HISS": 0.71, "HSE06, relaxed": 0.57}, {"member": "cell 4, site 130", "note": "Its own metals are Zn2.", "r²SCAN": 0.46, "HSE06": 0.52, "DD-PBE0": 0.54, "HISS": 0.55, "HSE06, relaxed": 0.52}, {"member": "cell 5, site 118", "note": "Its own metals are SnZn.", "r²SCAN": 0.47, "HSE06": 0.55, "DD-PBE0": 0.57, "HISS": 0.64, "HSE06, relaxed": 0.55}, {"member": "cell 5, site 131", "note": "Its own metals are Zn2.", "r²SCAN": 0.55, "HSE06": 0.6, "DD-PBE0": 0.62, "HISS": 0.8, "HSE06, relaxed": 0.61}, {"member": "cell 6, site 151", "note": "Its own metals are SnZn.", "r²SCAN": 0.6, "HSE06": 0.69, "DD-PBE0": 0.72, "HISS": 0.89, "HSE06, relaxed": 0.7}, {"member": "cell 6, site 159", "note": "Its own metals are GaZn.", "r²SCAN": 1.05, "HSE06": 1.05, "DD-PBE0": 1.08, "HISS": 1.22, "HSE06, relaxed": 1.04}], "agreement": {"margin": 0.05, "all methods": {"on_each_member's_sign": {"agree": 12, "disagree": 0}, "on_each_pair's_order": {"agree": 45, "disagree": 4, "too_close_to_tell": 17}}, "HSE06 against r²SCAN": {"on_each_member's_sign": {"agree": 12, "disagree": 0}, "on_each_pair's_order": {"agree": 47, "disagree": 0, "too_close_to_tell": 19}, "mean_difference": 0.0642, "mean_absolute_difference_as_percent_of_the_mean_size": 9.2, "mean_absolute_difference_in_changes_between_members_as_percent_of_their_mean_size": 15.3}, "DD-PBE0 against r²SCAN": {"on_each_member's_sign": {"agree": 12, "disagree": 0}, "on_each_pair's_order": {"agree": 45, "disagree": 1, "too_close_to_tell": 20}, "mean_difference": 0.0908, "mean_absolute_difference_as_percent_of_the_mean_size": 12.6, "mean_absolute_difference_in_changes_between_members_as_percent_of_their_mean_size": 19.2}, "HISS against r²SCAN": {"on_each_member's_sign": {"agree": 12, "disagree": 0}, "on_each_pair's_order": {"agree": 47, "disagree": 4, "too_close_to_tell": 15}, "mean_difference": 0.223, "mean_absolute_difference_as_percent_of_the_mean_size": 29.6, "mean_absolute_difference_in_changes_between_members_as_percent_of_their_mean_size": 41.5}, "HSE06, relaxed against r²SCAN": {"on_each_member's_sign": {"agree": 12, "disagree": 0}, "on_each_pair's_order": {"agree": 46, "disagree": 0, "too_close_to_tell": 20}, "mean_difference": 0.0625, "mean_absolute_difference_as_percent_of_the_mean_size": 9.4, "mean_absolute_difference_in_changes_between_members_as_percent_of_their_mean_size": 15.5}}}]}